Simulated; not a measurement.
{"formula": "LuTaO4", "space_group": "I4_1/a", "property": "surface energy and band edges", "of": {"face": "(0 0 1)", "termination": "2 O, with LuTa at 0.99 Å beneath it as cut"}, "method": {"name": "r²SCAN on a slab, with HSE06 for the band edges that are marked so", "program": "dft", "known_error": "In our tests on ten faces, ionisation energies were on average 0.4 eV off in HSE06 and 0.8 in r²SCAN, and up to 1.1 and 1.7 too low (MgO), and seven faces' affinities 0.3 and 0.4 eV off on average, and up to 0.9 and 1.2; the surface energy is untested."}, "notes": ["The band edges are the crystal's own, and leave out the face's states in the gap.", "The cut breaks 15.2 Lu–O (2.34 Å) bonds per nm², for the two new faces together.", "The slab is bare and stoichiometric. A learned potential (PET-OMat) chose its cut and starting positions, from which r²SCAN relaxed it, with its middle held. A reconstruction may have been missed.", "The values leave out spin–orbit coupling.", "The remaining notes are on the crystal's structure and ground state.", "In a wide-gap oxide of Ti, V, Nb, Ta, Mo or W, the gap in r²SCAN is typically 0 to 15% below the measured edge of absorption, by our tests."], "structure": {"origin_choice": 2, "cell": {"a": 5.134, "c": 10.794}, "sites": [["Lu", "4a", 0, 0.25, 0.125], ["Ta", "4b", 0, 0.25, 0.625], ["O", "16f", 0.1848, 0.0007, 0.2834]], "relaxed_in": "r²SCAN", "starting_structure": "a guess, made by putting other elements into another crystal's structure, and relaxing or resizing it with learned potentials", "slab": {"atoms": 36, "thickness_A": 16.2, "surface_cell": {"a": 5.13, "b": 5.13, "gamma": 90.0}}}, "values": {"surface_energy_J_per_m2": 1.09, "ionisation_energy_eV": 7.97, "electron_affinity_eV": 3.09, "ionisation_energy_hse06_eV": 8.74, "electron_affinity_hse06_eV": 2.7, "gap_at_face_eV": 4.58, "filled_surface_states_above_valence_top_eV": 0.3, "tensile_surface_stress_averaged_over_directions_N_per_m": 2.0, "outer_atoms_move_out_from_slab_middle_A": {"O": -0.06}}, "ground_state": {"method": "r²SCAN", "program": "dft", "energy_above_hull_meV_per_atom": 14, "magnetic_order": "none"}, "notes_on_the_results": {"notes": ["The remaining notes are on the crystal's structure and ground state.", "The crystal lies 14 meV per atom above another structure of this formula, one from the Materials Project in space group P2/c."]}, "run_times": {"this_property": ["The learned potential PET-OMat, first guess at the structure, which DFT may not use (12 atoms): 7 s on 4 vCPUs (AMD EPYC).", "The learned potential PET-OMat, screening and relaxations of candidate slabs, 3 runs (at most 128 atoms): from 2.0 min (1 face) to 15 min (13 faces) on 16 vCPUs (AMD EPYC), summing to 22 min.", "r²SCAN relaxation in a fixed cell, 8 runs (cell with vacuum): from 12 s (24 atoms, 16 k-points, 6 steps) to 56 s (60 atoms, 12 k-points, 7 steps) on 16 vCPUs (AMD EPYC), summing to 4.6 min.", "r²SCAN single point, 9 runs: from 9 s (12 atoms, 96 k-points) to 43 s (36 atoms, 16 k-points, cell with vacuum) on 4 vCPUs (AMD EPYC), summing to 3.4 min.", "r²SCAN single point, 6 runs (cell with vacuum): from 15 s (36 atoms, 16 k-points) to 40 s (60 atoms, 16 k-points) on 16 vCPUs (AMD EPYC), summing to 2.8 min.", "r²SCAN single point with band energies, 4 runs (cell with vacuum): from 28 s (36 atoms, 16 k-points, bands at 38 k-points) to 79 s (72 atoms, 12 k-points, bands at 20 k-points) on 16 vCPUs (AMD EPYC), summing to 3.8 min.", "r²SCAN single point with band energies, 2 runs (12 atoms, bands at 1 k-point): 6 s (32 k-points) and 8 s (4×4×4 k-mesh) on 4 vCPUs (AMD EPYC).", "HSE06 single point with band energies (12 atoms, 32 k-points, bands at 2 k-points): 10 s on 16 vCPUs (AMD EPYC).", "HSE06 single point, 4 runs (cell with vacuum): from 25 s (24 atoms, 9 k-points) to 54 s (48 atoms, 4 k-points) on 16 vCPUs (AMD EPYC), summing to 2.9 min.", "Together these used 9.9 vCPU-hours.", "These runs were for 4 cuts of its faces together."]}}